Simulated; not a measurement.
{"formula": "NiTiSnS3", "space_group": "P2_1/m", "property": "relaxed structure and formation energy", "method": {"name": "r²SCAN", "program": "dft", "known_error": "On layered and molecular crystals in our tests, it missed measured formation enthalpies by 0.09 eV per atom on average, and without dispersion forces made volumes 4% too large. Its competing phases and elements may have used any of our builds. Put on one zero, their energies agreed within 0.13 meV per atom in nine of ten, but about one magnetic run in fifty ended in another state."}, "notes": ["A learned potential took the relaxation's first steps, and DFT finished it. No distortion of lower symmetry was looked for, except any that an order of spins or orbitals brings, so the crystal may be unstable against one.", "The values with spin–orbit coupling rest on a further run, with no atom moved. All the others leave it out.", "The hull is built from a list of measured and predicted phases of these elements, in the same method. Most of those were relaxed by a learned potential and then loosely by DFT, which in a few left the potential's cell as it was.", "In our tests the cohesive energies of 22 transition metals missed by 0.4 eV per atom on average, and a compound carries its elements' errors in proportion.", "A label such as S1 counts that element's sites, in the structure's order.", "Our list of phases has no other structure of this formula, so none was compared."], "caution": "Some of these results are doubtful; see the notes after them.", "values": {"formation_energy_eV_per_atom": -0.874, "energy_above_hull_meV_per_atom": 96, "cohesive_energy_eV_per_atom": 4.45, "band_gap_eV": 0.09, "gap_is_direct": false, "least_direct_gap_eV": 0.11, "density_g_per_cm3": 4.68, "volume_Å3_per_atom": 18.99, "magnetic_order": "none", "formation_energy_with_spin_orbit_eV_per_atom": -0.87, "band_gap_with_spin_orbit_eV": 0.09, "least_direct_gap_with_spin_orbit_eV": 0.12, "dimensions_of_bonding": 2, "is_polar": false, "nearest_neighbours_Å": {"Ni–S": 2.2, "Ti–S": 2.38, "Ni–Sn": 2.78}, "neighbours": {"Ni": "4 S (1 at 2.20, 1 at 2.31 and 2 at 2.38 Å), 2 Ni at 2.70 Å, 2 Sn at 2.78 Å and 2 Ti at 2.93 Å [NiS₄ tetrahedron, angles 96 to 123°]", "Ti": "6 S at 2.38 to 2.51 Å and 2 Ni at 2.93 Å [TiS₆ octahedron, angles 85 to 99°]", "Sn": "2 Ni at 2.78 Å, 4 S (2 at 2.81 and 2 at 2.91 Å) and 2 Sn at 3.53 Å [2 more S at 3.41 Å]", "S1": "1 Ni at 2.20 Å, 2 Ti at 2.48 Å and 2 Sn at 2.91 Å", "S2": "3 Ti (2 at 2.44 and 1 at 2.51 Å)", "S3": "3 Ni (1 at 2.31 and 2 at 2.38 Å), 1 Ti at 2.38 Å and 2 Sn at 2.81 Å"}, "shortest_distances_of_other_pairs_Å": {"Ti–Ti": 3.53, "Ti–Sn": 3.66}, "lowest_mixture_of_other_formulas": [{"formula": "NiTi2S4", "space_group": "Cm", "share_of_atoms": 0.583, "formation_energy_eV_per_atom": -1.343, "structure_is_by_analogy": true}, {"formula": "NiSnS", "space_group": "P2_13", "share_of_atoms": 0.25, "formation_energy_eV_per_atom": -0.421, "structure_is_by_analogy": true}, {"formula": "SnS", "space_group": "Pnma", "share_of_atoms": 0.167, "formation_energy_eV_per_atom": -0.488, "structure_is_from": "the Materials Project"}], "energy_above_that_mixture_meV_per_atom": 96}, "structure": {"cell": {"a": 7.473, "b": 3.529, "c": 9.169, "beta": 109.51}, "sites": [["Ni", "2e", 0.0557, 0.25, 0.1178], ["Ti", "2e", 0.6799, 0.25, 0.6569], ["Sn", "2e", 0.1988, 0.25, 0.8214], ["S", "2e", 0.0987, 0.25, 0.3667], ["S", "2e", 0.554, 0.25, 0.366], ["S", "2e", 0.7579, 0.25, 0.9308]], "relaxed_in": "r²SCAN", "before_relaxation": {"source": "a calculated one from the Alexandria database", "space_group": "P2_1/m", "cell": {"a": 7.462, "b": 3.546, "c": 8.989, "beta": 108.32}, "sites": [["Ni", "2e", 0.0658, 0.25, 0.1163], ["Ti", "2e", 0.6807, 0.25, 0.6605], ["Sn", "2e", 0.1998, 0.25, 0.8048], ["S", "2e", 0.1015, 0.25, 0.3706], ["S", "2e", 0.5572, 0.25, 0.3629], ["S", "2e", 0.7564, 0.25, 0.939]]}}, "notes_on_the_results": {"notes": ["With a gap as narrow as this crystal's, r²SCAN can put the wrong valley lowest, as it does in Ge.", "Through its 4 S, Ni shares edges with 2 Ni, 2 Ti and 3 Sn, and corners with 2 Ni (Ni–S–Ni 96°), 1 Ti and 2 Sn. Through its 6 S, Ti shares edges with 2 Ni, 4 Ti and 1 Sn, and corners with 1 Ni and 4 Sn. Through its 4 S, Sn shares edges with 3 Ni, 1 Ti and 2 Sn, and corners with 2 Ni and 4 Ti.", "The strongest bonds, judged by their lengths, form layers, and the shortest contact between those is Sn–S at 3.41 Å.", "The formation energy is relative to ferromagnetic fcc Ni, ω-Ti (lower in r²SCAN than its usual form), grey Sn and orthorhombic S₈.", "No lower state came from starting with parallel spins.", "The band gap is indirect, from Γ to a point near k = (0.13, 0, −0.31). At their nearest, the two edges' k-points lie 0.22 Å⁻¹ apart. The least direct gap lies at a point near k = (0.12, 0, −0.26). Here k is in the reciprocal axes of the conventional cell.", "Spin–orbit coupling changes the gap by at most a third, and on average narrows the direct gaps by under a third of the least one, so the bands are taken not to be inverted by it.", "In r²SCAN, a gap as narrow as this crystal's is often half the real one, or less."]}, "run_times": {"relaxation_and_ground_state": ["The learned potential PET-OMat, first guess at the structure, which DFT may not use (12 atoms): 12 s on 4 vCPUs (AMD EPYC).", "r²SCAN single point, 6 runs (12 atoms): from 7 s (60 k-points, light settings) to 24 s (60 k-points, spin-polarised, light settings) on 4 vCPUs, summing to 89 s.", "r²SCAN relaxation, 2 runs (12 atoms, 180 k-points): 5 s (2 steps) and 18 s (11 steps) on 16 vCPUs (AMD EPYC).", "r²SCAN single point with band energies (12 atoms, 120 k-points, bands at 165 k-points): 8 s on 16 vCPUs (AMD EPYC).", "r²SCAN single point with band energies, 2 runs (12 atoms, 120 k-points): 16 s (bands at 22 k-points) and 27 s (bands at 27 k-points) on 4 vCPUs.", "r²SCAN+SOC single point with band energies, 2 runs (12 atoms, 60 k-points): 9 s (bands at 14 k-points) and 9 s (with a search for the band edges over many further k-points) on 16 vCPUs (AMD EPYC).", "Together these used 23 vCPU-minutes."]}}